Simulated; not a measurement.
{"formula": "Tl2NpI2Cl4", "space_group": "I4/mmm", "property": "Bader charges", "method": {"name": "r²SCAN+U (U = 1 eV on Np), with Bader's analysis of the density", "program": "our DFT code", "known_error": "In our tests on over 100 crystals, our DFT code's and VASP's mean charges of an element differed by 0.01 e in the median, and by about 0.3 e at most, in perchlorates, where our DFT code's match a calculation with all the electrons."}, "notes": ["A Bader charge is not an oxidation state: in a salt it's usually smaller, and in an alloy it also counts how the atoms share the space.", "Our own script averages the atoms' charges, and gives any maximum of the density on a bond between two like atoms of a non-metal or metalloid to those atoms.", "The values leave out spin–orbit coupling.", "The remaining notes are on the crystal's structure and ground state.", "The ground state's moments on neptunium are the spins alone, without the orbital moments that spin–orbit coupling brings. The real moments on neptunium, and their order, may be quite different, or they may vanish.", "r²SCAN+U can choose the wrong magnetic order, or give one to a crystal that really has none."], "structure": {"cell": {"a": 7.347, "c": 11.723}, "sites": [["Tl", "4d", 0, 0.5, 0.25], ["Np", "2a", 0, 0, 0], ["I", "4e", 0, 0, 0.2601], ["Cl", "8h", 0.2478, 0.2478, 0]], "relaxed_in": "r²SCAN+U (U = 1 eV on Np)", "starting_structure": "a calculated one from the Alexandria database"}, "values": {"mean_charges_e": {"Tl": 0.75, "Np": 2.21, "I": -0.54, "Cl": -0.66}, "mean_basin_volumes_Å3": {"Tl": 35.8, "Np": 18.9, "I": 45.9, "Cl": 33.4}}, "ground_state": {"method": "r²SCAN+U", "program": "our DFT code", "energy_above_hull_meV_per_atom": 78, "magnetic_order": "antiferromagnetic"}, "notes_on_the_results": {"notes": ["The remaining notes are on the crystal's structure and ground state.", "The spins lie 7.3 Å or more apart and hardly couple, so they would be paramagnetic at all but the lowest temperatures."]}, "run_times": {"this_property": ["Our DFT code, r²SCAN+U single point with Bader charges (18 atoms, 64 k-points, spin-polarised): 69 s on 16 vCPUs (Intel Xeon)."]}}